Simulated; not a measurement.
{"formula": "Ba6IrO2", "space_group": "C2/c", "property": "Mössbauer parameters", "of": {"nucleus": "193Ir"}, "method": {"name": "r²SCAN+rVV10", "program": "dft", "known_error": "These runs use the DFT code's usual PAW data, as the ground state did."}, "notes": ["The hyperfine field rests on the calculated magnetic order, leaves out its orbital and dipolar parts, which can be as large, and isn't given as a value. It has hardly been tested at this nucleus, and may be several times off.", "Spin–orbit coupling is left out, which can move the gradients at and beside Ir. In our tests it moved some heavy elements' by next to nothing, and Bi's in Bi₂Se₃ by over half.", "The gradients are those of the magnetic state, whose order, uneven filling of the orbitals or slight distortion can give a site a gradient or an asymmetry that the structure's symmetry forbids.", "The remaining notes are on the crystal's structure and ground state.", "r²SCAN+rVV10 can give a metal moments that are too large, or that the real one lacks, and can choose the wrong order."], "caution": "The crystal's structure or ground state is in some doubt; see the notes after the results.", "values": {"sites": {"Ir": {"isomer_shift_mm_per_s": 2.88, "quadrupole_splitting_mm_per_s": 1.55, "Vzz_1e21_V_per_m2": 9.42, "asymmetry": 0.64, "Vzz_axis": "at 48° to its shortest bond (to Ba)", "contact_hyperfine_field_T": null}}}, "structure": {"cell": {"a": 15.711, "b": 13.194, "c": 7.849, "beta": 109.53}, "sites": [["Ba", "8f", 0.1023, 0.0672, 0.4811], ["Ba", "8f", 0.1162, 0.4321, 0.6346], ["Ba", "8f", 0.1175, 0.2553, 0.1134], ["Ir", "4e", 0, 0.4122, 0.25], ["O", "8f", 0.0686, 0.0844, 0.1366]], "relaxed_in": "r²SCAN+rVV10", "starting_structure": "a calculated one from the Alexandria database"}, "ground_state": {"method": "r²SCAN+rVV10", "program": "dft", "energy_above_hull_meV_per_atom": 82, "magnetic_order": "ferromagnetic", "kind_of_order_is_decided_in_this_method": false}, "notes_on_the_results": {"notes": ["The parameters are for atoms at rest. Velocities are for the γ ray of 73 keV. The splitting has the sign of eQVzz, for the ground level's tabulated quadrupole moment Q of +751 mb (Stone, IAEA, INDC(NDS)-0833, 2021).", "At Ir the calculation gives a contact hyperfine field of −19.0 T, counted as positive along the crystal's net spin moment.", "By Löwdin's projections in the DFT code, Ir's d orbitals hold 8.34 electrons, and dxy + dx²−y² − (dxz + dyz)/2 − dz² is +0.03, with z along the axis of Vzz. These counts move charge from anions to cations, so they compare only between sites with like neighbours, and to about 0.03 electron. A positive imbalance makes Vzz more positive, but uneven p orbitals, which aren't counted, often outweigh it.", "The isomer shift is against Ir metal, from the density at the nucleus by a straight line that is fitted to the measured shifts of 7 sites. So few sites make the known error itself unsure, and five of them are complex ions, which we calculated in salts of our own choice.", "The remaining notes are on the crystal's structure and ground state.", "The magnetic order is undecided, since no order with opposed spins was tried."]}, "run_times": {"this_property": ["r²SCAN+rVV10 single point with electric field gradients (18 atoms, 256 k-points, spin-polarised): 4.4 min on 16 vCPUs (Intel Xeon).", "r²SCAN+rVV10 single point with electric field gradients on a coarser k-mesh as a check (18 atoms, 120 k-points, spin-polarised): 1.9 min on 16 vCPUs (Intel Xeon).", "r²SCAN+rVV10 single point (18 atoms, 120 k-points, spin-polarised): 4.5 min on 16 vCPUs (AMD EPYC).", "Together these used 2.9 vCPU-hours."]}}